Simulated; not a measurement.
{"formula": "YRhGa3Ge", "space_group": "I4mm", "property": "electric field gradients and quadrupole couplings", "method": {"name": "r²SCAN", "program": "dft", "known_error": "In our tests on 74 crystals, 83 quadrupole couplings of various elements lay typically 10% from the measured ones, and within 25% four times in five, though small ones can be far off."}, "notes": ["The gradients are for atoms at rest. Vzz is the tensor's principal value of largest size. A coupling is the size of eQVzz/h, for the isotope's tabulated quadrupole moment Q (Stone, IAEA, INDC(NDS)-0833, 2021). A site's number counts its element's sites in the structure's order."], "caution": "Some of these results are doubtful; see the notes after them.", "structure": {"cell": {"a": 4.25, "c": 24.384}, "sites": [["Y", "2a", 0, 0, 0], ["Y", "2a", 0, 0, 0.2917], ["Rh", "2a", 0, 0, 0.1408], ["Rh", "2a", 0, 0, 0.8617], ["Ga", "4b", 0, 0.5, 0.0863], ["Ga", "4b", 0, 0.5, 0.196], ["Ga", "4b", 0, 0.5, 0.4071], ["Ge", "2a", 0, 0, 0.4984], ["Ge", "2a", 0, 0, 0.7653]], "relaxed_in": "r²SCAN", "starting_structure": "a calculated one, made by putting other elements into a structure from the Materials Project or the Crystallography Open Database and relaxing it with the learned potential PET-OMat"}, "values": {"sites": {"Y1": {"Vzz_1e21_V_per_m2": -2.36, "asymmetry": 0.0}, "Y2": {"Vzz_1e21_V_per_m2": 2.82, "asymmetry": 0.0}, "Rh1": {"Vzz_1e21_V_per_m2": 1.83, "asymmetry": 0.0}, "Rh2": {"Vzz_1e21_V_per_m2": -4.03, "asymmetry": 0.0}, "Ga1": {"Vzz_1e21_V_per_m2": 13.4, "asymmetry": 0.75, "Vzz_axis": "at right angles to c", "isotope": "69Ga", "quadrupole_coupling_size_MHz": 55.6, "highest_NQR_line_MHz": 30.3}, "Ga2": {"Vzz_1e21_V_per_m2": 11.2, "asymmetry": 0.52, "Vzz_axis": "at right angles to c", "isotope": "69Ga", "quadrupole_coupling_size_MHz": 46.4, "highest_NQR_line_MHz": 24.2}, "Ga3": {"Vzz_1e21_V_per_m2": -12.9, "asymmetry": 0.89, "Vzz_axis": "at right angles to c", "isotope": "69Ga", "quadrupole_coupling_size_MHz": 53.2, "highest_NQR_line_MHz": 29.9}, "Ge1": {"Vzz_1e21_V_per_m2": 9.35, "asymmetry": 0.0, "isotope": "73Ge", "quadrupole_coupling_size_MHz": 44.3, "highest_NQR_line_MHz": 7.38}, "Ge2": {"Vzz_1e21_V_per_m2": -6.36, "asymmetry": 0.0, "isotope": "73Ge", "quadrupole_coupling_size_MHz": 30.1, "highest_NQR_line_MHz": 5.02}}}, "ground_state": {"method": "r²SCAN", "program": "dft", "energy_above_hull_meV_per_atom": 56, "magnetic_order": "none"}, "notes_on_the_results": {"notes": ["By Löwdin's projections, Ga1's p orbital along the axis of Vzz holds 0.50 electrons, and the two across it 0.76 each on average; Ga2's p orbital along the axis of Vzz holds 0.53 electrons, and the two across it 0.76 each on average; Ga3's p orbital along the axis of Vzz holds 0.78 electrons, and the two across it 0.64 each on average. These counts move charge from anions to cations, so they compare only between sites with like neighbours, and to about 0.03 electron. In our tests such counts followed large changes of a gradient, but not always those of about 10%.", "At Y1, Y2, Rh1, Rh2, Ge1 and Ge2, a coarser mesh of k-points may change the gradient by up to a quarter, or by 0.04 × 10²¹ V/m² where it is small.", "Where the asymmetry is near 1, Vzz's sign and axis say little."]}, "run_times": {"this_property": ["r²SCAN single point with electric field gradients (12 atoms, 1,125 k-points): 30 s on 16 vCPUs (AMD EPYC).", "r²SCAN single point with electric field gradients (12 atoms, 400 k-points): 34 s on 4 vCPUs (AMD EPYC).", "r²SCAN single point (12 atoms, 400 k-points): 54 s on 4 vCPUs (AMD EPYC).", "Together these used 14 vCPU-minutes."]}}